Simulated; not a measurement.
{"formula": "HfCuSi", "space_group": "Pnma", "property": "surface energy and work function", "of": {"face": "(2 1 0)", "termination": "Si, with Hf at 0.19 Å beneath it as cut"}, "method": {"name": "r²SCAN on a slab", "program": "dft", "known_error": "In our r²SCAN tests, work functions were 0.2 eV too low on average and up to 0.7 (37 faces of 16 crystals), and five elements' mean surface energies within 21% of measurement; compounds' are untested."}, "notes": ["The surface stress is rough: in our test on one face of a metal, it went from 0.8 to 1.9 N/m with the mesh and the thickness.", "The cut breaks 16.5 Hf–Cu (2.80 to 2.95 Å), 11.0 Cu–Si (2.35 to 2.51 Å), 11.0 Hf–Si (2.76 to 2.79 Å) and 8.3 Hf–Hf (3.31 to 3.39 Å) bonds per nm², for the two new faces together.", "The slab is bare and stoichiometric. A learned potential (PET-OMat) chose its cut and starting positions, from which r²SCAN relaxed it. A reconstruction may have been missed, and no other thickness was tried.", "The values leave out spin–orbit coupling."], "structure": {"cell": {"a": 6.418, "b": 3.881, "c": 7.216}, "sites": [["Hf", "4c", 0.0096, 0.25, 0.1927], ["Cu", "4c", 0.1697, 0.25, 0.5769], ["Si", "4c", 0.2796, 0.25, 0.8987]], "relaxed_in": "r²SCAN", "starting_structure": "a calculated one from the Materials Project", "slab": {"atoms": 60, "thickness_A": 12.4, "surface_cell": {"a": 7.22, "b": 10.07, "gamma": 90.0}}}, "values": {"surface_energy_J_per_m2": 1.83, "work_function_eV": 4.33, "tensile_surface_stress_averaged_over_directions_N_per_m": 2.3, "outer_atoms_move_out_from_slab_middle_A": {"Si": 0.01}}, "ground_state": {"method": "r²SCAN", "program": "dft", "energy_above_hull_meV_per_atom": 0, "magnetic_order": "none"}, "run_times": {"this_property": ["The learned potential PET-OMat, first guess at the structure, which DFT may not use (12 atoms): 28 s on 4 vCPUs (AMD EPYC).", "The learned potential PET-OMat, screening and relaxations of candidate slabs, 3 runs (at most 112 atoms): from 42 s (1 face) to 3.1 min (13 faces) on 16 vCPUs, summing to 4.6 min.", "r²SCAN relaxation in a fixed cell (60 atoms, 20 k-points, cell with vacuum, 7 steps): 90 s on 16 vCPUs (AMD EPYC).", "r²SCAN single point (60 atoms, 48 k-points, cell with vacuum): 2.7 min on 16 vCPUs (AMD EPYC).", "r²SCAN single point, 2 runs (12 atoms): 93 s (1,134 k-points) and 2.9 min (1,296 k-points) on 4 vCPUs (Intel Xeon).", "r²SCAN relaxation in a fixed cell, 2 runs (24 atoms, cell with vacuum): 34 s (60 k-points, 4 steps) and 49 s (50 k-points, 6 steps) on 16 vCPUs (AMD EPYC).", "r²SCAN single point, 3 runs: from 21 s (12 atoms, 1,232 k-points) to 55 s (24 atoms, 112 k-points, cell with vacuum) on 16 vCPUs (AMD EPYC), summing to 1.8 min.", "Together these used 3.5 vCPU-hours.", "These runs were for 3 cuts of its faces together."]}}